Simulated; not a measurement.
{"formula": "Ga3AlSb4", "space_group": "P-43m", "property": "core-level binding energy in X-ray photoemission", "of": {"line": "Al 2p3/2"}, "method": {"name": "HSE06 without the valence electrons' spin–orbit coupling, with a core electron taken out of one atom in a supercell of 32 atoms, and the valence electrons relaxed (ΔSCF)", "program": "dft", "known_error": "In our tests without moments, this calculation in HSE06 missed 25 measured lines of B to Ti by 0.45 eV on average, mostly on the low side."}, "notes": ["The hole leaves the supercell charged. The DFT code adds 0.16 eV for its periodic images, with the electrons' permittivity of 13.6 that it gives in r²SCAN.", "Counted from the valence band's top, an energy tells as much of that top as of the atom's charge, and a spectrum that is counted from the Fermi level would lie higher.", "If the valence band's top is mainly of the p states of Sb, spin–orbit coupling would raise it, and the energy with it, by tenths of an eV.", "The energies are the calculation's own, with no measured line to set their scale. In the supercell, the DFT code's search for a lower state of the electrons was off. Satellites, vibrations and surfaces are left out.", "The remaining notes are on the crystal's structure and ground state.", "Without spin–orbit coupling, a narrow gap in r²SCAN+rVV10 of a compound of Sb, Te, Hg or Tl can be too wide as well as too narrow.", "With spin–orbit coupling a gap in r²SCAN+rVV10 is usually too narrow, so it needn't be nearer the real one than the gap without."], "values": {"binding_energy_from_the_valence_band_top_eV": 73.05, "counted_from": "the valence band's top"}, "structure": {"cell": {"a": 6.119}, "sites": [["Ga", "3c", 0, 0.5, 0.5], ["Al", "1a", 0, 0, 0], ["Sb", "4e", 0.2507, 0.2507, 0.2507]], "relaxed_in": "r²SCAN+rVV10", "starting_structure": "an ordered model of a disordered alloy, made by putting other elements into a structure from the Materials Project or the Crystallography Open Database and relaxing it with the learned potential PET-OMat"}, "ground_state": {"method": "r²SCAN+rVV10", "program": "dft", "energy_above_hull_meV_per_atom": 2, "magnetic_order": "none"}, "notes_on_the_results": {"notes": ["The same calculation in plain r²SCAN gives 74.71 eV. Part of that difference is the core's own, and alike in all of the element's crystals."]}, "run_times": {"this_property": ["HSE06 single point (8 atoms, 32 k-points): 9 s on 16 vCPUs (AMD EPYC).", "r²SCAN DFPT permittivity and Born charges with their ground state (8 atoms, 128 k-points, further k-points of its own for the field's response): 27 s on 16 vCPUs (AMD EPYC).", "pydefect, image-charge correction: 2 s on 4 vCPUs (AMD EPYC).", "HSE06 ΔSCF core-level binding energy from a ground state and a spin-polarised core-hole run (32 atoms, 2×2×2 k-mesh): 6.4 min on 16 vCPUs (AMD EPYC).", "r²SCAN+rVV10 single point (8 atoms, 32 k-points): 4 s on 4 vCPUs (AMD EPYC).", "r²SCAN single point (8 atoms, 32 k-points): 5 s on 4 vCPUs (AMD EPYC).", "r²SCAN ΔSCF core-level binding energy from a ground state and a spin-polarised core-hole run (32 atoms, 2×2×2 k-mesh): 30 s on 16 vCPUs (AMD EPYC).", "Together these used 2.0 vCPU-hours."]}}